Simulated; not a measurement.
{"formula": "Mg5Ag2In", "space_group": "I4/mcm", "property": "optical response and colour of a metal", "method": {"name": "r²SCAN", "program": "dft", "known_error": "In our tests on 21 metals, its reflectance near 633 nm missed the measured one by 4 percentage points in the median, but by 19 to 28 in copper, TiN and AuAl₂, and in an earlier test by 38 in VN."}, "notes": ["The spectrum is that of independent particles, without local fields or spin–orbit coupling. The free electrons' damping isn't calculated, but taken as 0.1 eV. The transitions between bands are smeared by 0.1 eV, and their lifetimes, which would smooth peaks and dips, are left out.", "A reflectance is a flat surface's at normal incidence, and the colour is that of its mirror reflection in daylight. They and ε are means over polarisations. The film is free-standing and has that mean ε, and the sunlight is AM1.5G. The sphere is far smaller than the wavelength, and a value for a range is a mean over photon energy.", "r²SCAN puts the filled d bands of Ag too high, so any transitions from them begin too low, in a true metal by some tenths of an eV.", "The lowest plasmon is taken as the first energy at which ε₁ rises through zero with an ε₂ under 2, or under 5 if that zero is sharp. The strongest peak of energy loss can lie far higher. Over 8 eV ε₁ often grazes zero, so the plasmon can be many eV wide, and another zero could have counted. Its energy hasn't been tested against measurement."], "structure": {"cell": {"a": 7.337, "c": 12.493}, "sites": [["Mg", "4c", 0, 0, 0], ["Mg", "16l", 0.1586, 0.6586, 0.1468], ["Ag", "8h", 0.3639, 0.8639, 0], ["In", "4a", 0, 0, 0.25]], "relaxed_in": "r²SCAN", "starting_structure": "a calculated one from the Alexandria database"}, "values": {"unscreened_plasma_energy_of_free_electrons_eV": 5.08, "polarisation_of_plasmon_and_onset": "none, as they are those of the mean ε", "lowest_plasmon_eV": 10.04, "interband_onset_eV": null, "reflectance_percent": {"450 nm": 85, "550 nm": 85, "633 nm": 85, "650 nm": 84}, "permittivity_at_633_nm": {"ε1": -29, "ε2": 16}, "interband_ε2": {"0.5 eV": 193, "0.75 eV": 115, "1 eV": 67, "1.25 eV": 55, "1.5 eV": 30, "2 eV": 15, "3 eV": 4.2, "5 eV": 0.98}, "plasmonic_quality_−ε1/ε2_at_633_nm": 1.8, "colour_CIELAB": {"L*": 94, "a*": 0, "b*": 0, "C*": 0}, "sunlight_absorbed_by_an_opaque_piece_percent": 15, "daylight_through_a_10_nm_film_percent": 20, "width_of_hyperbolic_range_eV": 0.0, "absorption_of_a_small_sphere_in_water_um2_per_um3": {"400 to 700 nm": 6.8, "700 to 1350 nm": 1.6}, "mean_interband_ε2_from_800_to_2500_nm": 85}, "ground_state": {"method": "r²SCAN", "program": "dft", "energy_above_hull_meV_per_atom": 49, "magnetic_order": "none"}, "notes_on_the_results": {"notes": ["The free electrons' plasma energy is 5.08 eV (5.0 across c and 5.1 along c). With the transitions between bands, the lowest plasmon lies at 10.04 eV, where the mean ε₁ rises through zero and ε₂, with the free electrons' part, is 0.53.", "The mean ε₂ of the transitions between bands is already over 1 at 0.3 eV, the lowest energy that is looked at, so no onset is given. But it falls under 1 higher up. Counting only energies below 5 eV, it stays there longest from 4.75 eV, and that stretch ends at 5.06 eV. A clear window, in which it stays under 1 just above the plasmon, is looked for only where the plasmon lies under 5 eV.", "At 633 nm, depending on the polarisation, it reflects 83% across c and 88% along c, a contrast of 5 points.", "Between 0.5 and 5 eV, a small sphere of it in water absorbs with its most prominent peak at 4.92 eV, where its cross-section for each volume is 536 μm² per μm³ and ε is −3.4 + 0.92i. The sphere's plasmon needs ε₁ near −3.5 and a small ε₂."]}, "run_times": {"this_property": ["r²SCAN single point with independent-particle optics (16 atoms, 200 k-points, 100-point k-mesh for the optics, 201 bands, k·p interpolation between the k-points): 3.7 min on 4 vCPUs (Intel Xeon)."]}}